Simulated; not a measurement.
{"material": "amorphous SiO₂/largely crystalline HfO₂ with an oxide layer of 50% Pa and 50% Ta, at 3.6×10¹⁴ cations/cm²", "family": "thinner and thicker dipole layers between amorphous silica and largely crystalline hafnia", "design": {"dopant": "Ta", "codopant": "Pa", "share": 50, "cations": 4}, "added_cations_1e14_per_cm2": {"Pa": 1.81, "Ta": 1.81}, "method": "Learned potentials made this structure. NEP89 quenched the two films, and PET-MAD relaxed them, and then, with every mass set to 25 u, melted the middle of the stack at 5000 K, held it at 3200 K for 4.5 ps, cooled it to 1400 K in 9 ps and then to 100 K, and relaxed it. r²SCAN at 500 eV (PAW, Γ point, dipole correction) then relaxed it for up to 12 steps, towards 0.12 eV/Å. Atoms tagged 0 stayed where the potentials put them, and those tagged 2 moved as one body. The undoped stacks' and crystalline oxides' values were calculated beforehand in the DFT code, with the same PAW files. A threshold shift is the vacuum step of a blank, which is the same stack with a layer of HfO₂, less this stack's. The blank's layer has as many cations as this one. What HSE06 adds to the blank is taken from a blank with eight. No cell was tested for whether bonds still join the silica to the hafnia.", "check_against_measurements": "At this dose the method failed its check. With La, Al and Y, mean shifts from the blank were 0.165 V off, where predicting no shift gives 0.166, though the three came out in the measured order. From the stack with no layer, which wasn't the check's zero, they were 0.05 V off. The measured values were interpolated or scaled from other doses, and the other elements and quantities are unchecked at this one. No measured shift was compared for Pa. Measured with Ta alone, in other stacks: about +0.1 V from a cap of unknown dose (Sato et al., VLSI Symposium 2008).", "limits": "There is no silicon channel, gate metal or fixed charge, and the layer was put at the interface by hand. The potentials have no explicit long-range electrostatics. PET-MAD's energies favour large dipoles more than r²SCAN's do, so it probably exaggerates differences between layers. The slab's free faces can set its gap. The melt's height is fixed by an assumed volume for each oxide, which the added thickness mostly repeats.", "note": "This is one small glass. Its step scatters from glass to glass by 0.6 to 1.2 V, depending on the layer, so only the mean of many is a prediction. A state's shares are as the DFT code divides it among the atoms, and another division would give other shares.", "zero_of_the_shifts": "The blank only adds HfO₂ to HfO₂, which should shift nothing, yet its vacuum step lies 0.21 ± 0.05 V from that of the stack with no layer, for an unknown cause. So the zero of these shifts is unsure by about that much, and those from the blank were mostly more negative than the measured ones.", "threshold_shift_of_all_cells_V": {"mean": -0.216, "standard_error": 0.064, "cells": 125, "mean_from_the_stack_with_no_layer": -0.003}, "r2SCAN": {"vacuum_step_hafnia_less_silica_eV": -0.557, "slab_gap_eV": 2.199, "highest_filled_state_shares": {"O": 0.93, "Si": 0.0, "Hf": 0.07, "Pa": 0.0, "Ta": 0.0}, "lowest_empty_state_shares": {"O": 0.09, "Si": 0.0, "Hf": 0.01, "Pa": 0.9, "Ta": 0.0}, "threshold_shift_V": -0.43, "largest_force_left_eV_per_angstrom": 0.068, "dopants": {"Pa": {"effective_coordination_number": 4.11, "oxygen_bond_angstrom": 2.11, "share_of_its_oxygens_on_Si": 0.25, "share_of_its_oxygens_on_Hf": 0.38}, "Ta": {"effective_coordination_number": 4.18, "oxygen_bond_angstrom": 1.879, "share_of_its_oxygens_on_Si": 0.22, "share_of_its_oxygens_on_Hf": 0.56}}, "Si_O_Si_bridges": 43, "oxygens_on_one_Si": 10, "O_O_bonds": 0}, "structure_from_the_learned_potentials": {"cell_angstrom": [10.5, 10.5, 28.0], "elements": "O O O O O O Si O O O O Si O Si O O O O O O Si Si O O O Si O O Si Si O O Si O O O Si Si O O O Si O Si O Si O O O O O Si Si Si O O Si Si O Si O Si O Si O O O Si O O O Si O O O Hf O O O Hf Hf Hf O O O Hf Hf O O O O O O O O O O O Hf O O Hf O Hf O Hf O O Hf Hf O O Hf O O Hf Hf Hf O O O O O Hf Hf Hf O O O O O O Hf O O O Hf Hf O O Hf Hf O O O Pa Pa O O Ta O O O O O O Ta O", "tags": "10001101011011010100010001101011110100110100101110011000110110110010001012112222121121221212222111111221211221212112211222212111121221121112221211111111111111", "positions_angstrom": [[7.467, 4.93, 15.147], [0.661, 9.747, 8.101], [6.392, 0.08, 5.836], [7.056, 6.276, 7.726], [8.701, 1.21, 11.923], [6.638, 4.481, 9.697], [3.548, 4.322, 8.348], [10.471, 4.018, 18.443], [1.014, 5.761, 5.478], [2.076, 9.116, 10.457], [4.028, 0.273, 11.546], [2.032, 4.522, 5.777], [3.813, 6.861, 11.692], [6.321, 9.158, 9.8], [0.21, 8.219, 5.983], [8.505, 2.012, 9.375], [8.786, 9.761, 6.826], [3.492, 5.391, 9.541], [6.623, 9.384, 8.251], [3.448, 2.837, 8.996], [7.683, 5.137, 8.657], [3.485, 9.906, 10.273], [4.848, 4.446, 7.379], [6.923, 8.059, 5.901], [3.56, 4.6, 5.126], [10.188, 6.395, 9.43], [4.78, 4.325, 11.519], [0.083, 6.417, 7.89], [0.652, 9.282, 9.673], [8.781, 2.547, 7.851], [6.974, 7.934, 10.665], [2.315, 4.851, 12.011], [7.43, 5.194, 16.796], [2.029, 4.745, 17.388], [0.452, 0.403, 5.723], [10.465, 4.052, 12.583], [10.4, 6.648, 6.28], [6.131, 1.59, 6.404], [0.588, 5.343, 10.248], [8.569, 9.081, 12.342], [1.228, 3.154, 5.328], [0.763, 5.278, 11.852], [7.602, 1.926, 6.963], [0.953, 1.858, 6.289], [10.369, 7.904, 9.925], [5.069, 4.354, 5.772], [8.686, 5.908, 9.658], [4.73, 8.954, 9.908], [6.485, 2.375, 11.121], [2.431, 1.623, 6.899], [10.278, 2.245, 7.344], [9.578, 10.345, 11.959], [7.681, 1.42, 10.653], [3.51, 1.493, 8.091], [5.62, 2.829, 5.452], [5.017, 1.381, 7.557], [7.257, 8.098, 12.271], [6.303, 3.967, 11.209], [8.871, 6.285, 5.793], [3.604, 5.367, 11.162], [10.255, 10.344, 10.5], [7.275, 6.494, 6.135], [7.228, 4.45, 12.456], [6.992, 5.487, 13.695], [2.263, 4.556, 7.389], [8.531, 4.134, 7.719], [6.942, 0.006, 10.45], [10.399, 9.663, 6.656], [6.222, 5.468, 5.38], [3.064, 0.186, 8.9], [7.825, 6.833, 13.16], [7.186, 9.444, 6.716], [0.539, 1.657, 19.202], [4.023, 10.297, 22.862], [4.116, 7.391, 15.665], [4.867, 0.218, 17.493], [9.259, 2.651, 20.861], [7.519, 7.857, 22.817], [7.525, 10.3, 22.865], [5.77, 3.898, 22.445], [5.672, 2.932, 18.721], [7.522, 1.24, 21.34], [4.088, 2.055, 13.708], [5.958, 5.889, 17.22], [4.02, 2.604, 22.812], [2.764, 8.956, 15.665], [4.025, 6.485, 21.339], [9.272, 0.121, 21.051], [0.204, 6.64, 12.517], [4.019, 5.048, 22.87], [3.032, 9.615, 17.655], [2.265, 2.644, 20.86], [0.525, 5.044, 22.874], [9.267, 7.898, 20.859], [5.774, 0.122, 21.048], [7.39, 1.674, 19.22], [5.9, 9.17, 18.079], [5.865, 8.588, 12.957], [3.507, 2.532, 15.577], [1.88, 7.646, 14.242], [7.503, 3.794, 17.714], [5.774, 9.15, 22.437], [5.768, 2.648, 20.857], [0.215, 5.764, 17.443], [7.52, 5.049, 22.874], [2.055, 3.261, 18.752], [9.537, 1.19, 17.127], [0.515, 2.602, 22.815], [9.269, 3.899, 22.449], [5.932, 7.399, 18.774], [5.774, 5.369, 21.055], [4.392, 1.301, 19.166], [7.522, 6.488, 21.345], [3.923, 6.872, 18.954], [0.666, 6.639, 19.201], [2.276, 9.146, 22.437], [0.526, 6.482, 21.342], [3.736, 5.791, 16.959], [4.009, 4.054, 18.749], [2.281, 7.894, 20.853], [7.514, 2.606, 22.817], [4.029, 7.855, 22.81], [9.273, 5.372, 21.062], [2.022, 8.11, 18.818], [4.022, 1.236, 21.337], [0.876, 0.377, 17.517], [8.83, 8.926, 15.15], [0.913, 9.758, 15.796], [6.828, 0.388, 16.506], [0.53, 7.853, 22.809], [3.531, 9.335, 13.726], [2.274, 5.366, 21.052], [9.273, 9.151, 22.442], [1.874, 7.226, 16.962], [3.956, 4.412, 15.612], [0.523, 10.293, 22.868], [9.12, 2.501, 18.668], [4.257, 7.406, 13.513], [5.121, 2.252, 16.912], [2.27, 0.118, 21.048], [0.521, 1.234, 21.342], [2.271, 3.898, 22.445], [0.603, 9.441, 18.761], [5.775, 7.897, 20.853], [2.315, 1.911, 17.287], [10.393, 8.098, 14.086], [8.208, 0.534, 15.206], [5.468, 5.906, 13.78], [8.768, 6.052, 17.059], [4.683, 0.354, 13.382], [9.096, 2.486, 14.749], [7.518, 6.554, 19.339], [4.041, 0.254, 15.564], [0.09, 10.164, 13.185], [1.57, 2.697, 14.817], [0.112, 5.193, 15.343], [0.043, 3.601, 14.408], [6.502, 0.556, 13.782]]}, "structure_after_r2SCAN": {"cell_angstrom": [10.5, 10.5, 28.0], "elements": "O O O O O O Si O O O O Si O Si O O O O O O Si Si O O O Si O O Si Si O O Si O O O Si Si O O O Si O Si O Si O O O O O Si Si Si O O Si Si O Si O Si O Si O O O Si O O O Si O O O Hf O O O Hf Hf Hf O O O Hf Hf O O O O O O O O O O O Hf O O Hf O Hf O Hf O O Hf Hf O O Hf O O Hf Hf Hf O O O O O Hf Hf Hf O O O O O O Hf O O O Hf Hf O O Hf Hf O O O Pa Pa O O Ta O O O O O O Ta O", "tags": "10001101011011010100010001101011110100110100101110011000110110110010001012112222121121221212222111111221211221212112211222212111121221121112221211111111111111", "positions_angstrom": [[7.529, 5.07, 15.107], [0.661, 9.747, 8.101], [6.392, 0.08, 5.836], [7.056, 6.276, 7.726], [8.738, 1.244, 11.915], [6.636, 4.485, 9.691], [3.548, 4.322, 8.348], [10.454, 4.25, 18.287], [1.014, 5.761, 5.478], [2.103, 9.082, 10.43], [4.0, 0.384, 11.492], [2.032, 4.522, 5.777], [3.9, 6.932, 11.67], [6.345, 9.185, 9.804], [0.21, 8.219, 5.983], [8.513, 2.03, 9.38], [8.786, 9.761, 6.826], [3.519, 5.402, 9.538], [6.623, 9.384, 8.251], [3.448, 2.837, 8.996], [7.683, 5.137, 8.657], [3.493, 9.928, 10.275], [4.848, 4.446, 7.379], [6.923, 8.059, 5.901], [3.56, 4.6, 5.126], [10.174, 6.45, 9.422], [4.804, 4.377, 11.536], [0.083, 6.417, 7.89], [0.676, 9.303, 9.666], [8.781, 2.547, 7.851], [7.052, 7.959, 10.62], [2.347, 4.97, 12.022], [7.455, 5.447, 16.732], [2.009, 4.976, 17.261], [0.452, 0.403, 5.723], [10.458, 4.212, 12.522], [10.4, 6.648, 6.28], [6.131, 1.59, 6.404], [0.649, 5.469, 10.228], [8.699, 9.11, 12.255], [1.228, 3.154, 5.328], [0.81, 5.426, 11.828], [7.602, 1.926, 6.963], [0.953, 1.858, 6.289], [10.292, 7.979, 9.888], [5.069, 4.354, 5.772], [8.698, 5.896, 9.662], [4.759, 8.988, 9.95], [6.505, 2.405, 11.156], [2.431, 1.623, 6.899], [10.278, 2.245, 7.344], [9.664, 10.414, 11.927], [7.694, 1.451, 10.663], [3.51, 1.493, 8.091], [5.62, 2.829, 5.452], [5.017, 1.381, 7.557], [7.377, 8.146, 12.213], [6.318, 4.001, 11.215], [8.871, 6.285, 5.793], [3.65, 5.436, 11.161], [10.363, 10.436, 10.484], [7.275, 6.494, 6.135], [7.268, 4.508, 12.434], [7.066, 5.585, 13.642], [2.263, 4.556, 7.389], [8.531, 4.134, 7.719], [6.966, 0.036, 10.447], [10.399, 9.663, 6.656], [6.222, 5.468, 5.38], [3.064, 0.186, 8.9], [7.952, 6.888, 13.105], [7.186, 9.444, 6.716], [0.541, 1.91, 19.062], [4.016, 10.589, 22.733], [4.15, 7.608, 15.597], [4.876, 0.511, 17.389], [9.252, 2.942, 20.732], [7.512, 8.148, 22.688], [7.518, 10.591, 22.736], [5.763, 4.19, 22.316], [5.676, 3.234, 18.607], [7.514, 1.531, 21.211], [4.078, 2.303, 13.594], [5.976, 6.124, 17.108], [4.013, 2.896, 22.683], [2.823, 9.179, 15.563], [4.018, 6.776, 21.21], [9.265, 0.412, 20.922], [0.262, 6.797, 12.484], [4.012, 5.339, 22.741], [3.054, 9.882, 17.536], [2.258, 2.936, 20.73], [0.518, 5.336, 22.745], [9.26, 8.19, 20.73], [5.767, 0.413, 20.918], [7.368, 1.936, 19.084], [5.903, 9.478, 17.992], [6.014, 8.658, 12.914], [3.503, 2.809, 15.451], [1.912, 7.869, 14.155], [7.534, 4.059, 17.651], [5.767, 9.441, 22.308], [5.761, 2.939, 20.728], [0.222, 6.022, 17.347], [7.513, 5.34, 22.745], [2.043, 3.497, 18.624], [9.52, 1.38, 17.0], [0.508, 2.894, 22.686], [9.262, 4.19, 22.32], [5.933, 7.687, 18.645], [5.766, 5.66, 20.926], [4.379, 1.605, 19.044], [7.515, 6.779, 21.216], [3.924, 7.152, 18.832], [0.67, 6.906, 19.078], [2.268, 9.438, 22.308], [0.519, 6.773, 21.213], [3.736, 5.998, 16.891], [4.003, 4.354, 18.593], [2.274, 8.185, 20.724], [7.507, 2.897, 22.688], [4.022, 8.146, 22.681], [9.266, 5.663, 20.933], [2.04, 8.366, 18.696], [4.014, 1.527, 21.208], [0.89, 0.607, 17.386], [8.837, 9.146, 15.047], [0.945, 9.934, 15.704], [6.805, 0.687, 16.381], [0.523, 8.144, 22.68], [3.655, 9.487, 13.66], [2.266, 5.658, 20.923], [9.266, 9.442, 22.313], [1.869, 7.473, 16.842], [3.932, 4.683, 15.476], [0.516, 10.585, 22.739], [9.114, 2.724, 18.551], [4.386, 7.556, 13.465], [5.105, 2.545, 16.8], [2.263, 0.41, 20.919], [0.514, 1.526, 21.213], [2.264, 4.189, 22.316], [0.633, 9.706, 18.654], [5.767, 8.188, 20.724], [2.323, 2.155, 17.16], [10.441, 8.205, 14.096], [8.229, 0.722, 15.119], [5.557, 6.035, 13.729], [8.778, 6.337, 16.958], [4.68, 0.594, 13.324], [9.093, 2.686, 14.671], [7.504, 6.835, 19.208], [4.046, 0.518, 15.438], [0.143, 10.254, 13.178], [1.536, 2.967, 14.752], [0.098, 5.512, 15.207], [0.005, 3.859, 14.357], [6.498, 0.723, 13.707]]}, "run_times": ["melt and quench of 2 cells with the learned potential PET-MAD, 64 runs (158 atoms): 1,996 to 6,061 s each on 4 vCPUs (AMD EPYC, Intel Xeon).", "r²SCAN relaxation, 128 runs (158 atoms): 222 to 3,724 s each on 16 vCPUs (AMD EPYC, Intel Xeon).", "HSE06 single point, 4 runs (158 atoms): 370 to 707 s each on 16 vCPUs (AMD EPYC, Intel Xeon)."]}